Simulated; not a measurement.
{"film": "amorphous Ga–Zn oxide (Ga:Zn = 1:5)", "defect": "an oxygen vacancy", "method": "Plane-wave PAW DFT in VASP 6.6.1, with the potentials In_d, Ga_d_GW, Zn, O and H, at 450 eV, in a periodic amorphous cell of about 72 metal atoms, made self-consistent at the one k-point (¼, ¼, ¼). Each run begins with a rough one in PBEsol, which in a charged cell gives a BRMIX warning, as it starts from neutral atoms. Every run is a single point at a structure that r²SCAN relaxed in our DFT code, in a cell that a learned potential had quenched. A defect's structure is a minimum from a search about one site. It needn't be the lowest there, nor its charge the stable one. The cell has one defect for about 100 O, and a uniform background cancels any charge. Its O are matched to the perfect film's by the least movement, which also names any vacant site, and a distance from the defect is from the nearest of that site and its H. The O K edge is the absorption of X-rays by one O's 1s electron, in the dipole approximation, as the mean of three polarisations. The cell is made self-consistent, without spin, with a whole 1s electron or half of one taken from that O and from the cell, in the meta-GGA r²SCAN or LAK. With that density held, the empty levels are found at four special k-points. A line's energy is its level, plus the cost in total energy of the whole hole in the same functional, plus one constant for each method, which puts crystalline ZnO's highest peak at 537.6 eV, the median of seven published spectra, which span 1.1 eV. Lines are Gaussians, 1 eV wide at half height, and there are no vibrations or excitations of a second electron. Everything is for 528 to 548 eV. The edge is where the cross-section first reaches 0.25 Mb, the mean energy is weighted by it, and a peak is a maximum that stands out by 3% of the highest. An initial-state shift is the depth of r²SCAN's 1s level with no hole, less the mean in the perfect cell. For that, the levels of the half of the atoms that lie furthest from the defect are aligned with the perfect cell's. The O is the hydroxyl's, or at a vacancy the one within 4 Å whose level the vacancy changes most, up or down. It's compared with the O at the same site of the perfect film. A film's spectrum would be the mean over all its O. In, Ga and Zn count as bonded to O within 2.65, 2.35 and 2.5 Å, and to H within 2.45, 2.2 and 2.25, and H to O within 1.3.", "film's_making": "The film is modelled by 7 cubic, periodic and stoichiometric cells of 150 atoms, with no surface and no hydrogen of their own. A learned potential cooled each from a melt, at 30 K/ps from 1,900 to 700 K, at no pressure. Most compositions were cooled more slowly, but those like this one then tend to crystallise. 1 more of this film's cells was dropped for beginning to crystallise. r²SCAN relaxed the cells to zero pressure, though a cube keeps a shear stress of about 1 GPa, and aged them: it put a vacancy (neutral, and +2) or a proton at each O, or a hydride beside each metal atom, relaxed, undid that and relaxed again, and kept any form that was over 0.04 eV lower with no O–O or metal–metal bond. A wider search can still find lower ones. A sputtered or ALD film isn't made so, and its structure may differ.", "known_errors": "At three sites in r²SCAN with a whole hole, a 3×3×3 mesh in place of the four k-points changed the cross-section by 1% on average, and moved the edge and peaks by at most 0.1 eV, though a faint peak can come or go. No larger cell was tried, and no second code has repeated a spectrum.", "lab_check": "Six measured peaks of crystalline β-Ga₂O₃, In₂O₃ and Mg(OH)₂ were compared with our nearest ones. On the scale that we had fixed beforehand, from the highest peaks of ZnO and MgO, r²SCAN's with a whole hole were 1.0 eV off on average, or 30% of the peaks' spacing, which misses our bar of 15%. That matched different peaks of MgO, so after seeing the spectra we set the scale here on ZnO alone. On it the miss is 0.5 eV (15%) with a whole hole in either functional, which is no fresh test. Half a hole does as well on the oxides, but gives no separate first peak in the hydroxide. The heights weren't checked, and we found no measured spectrum of a film like these or of a defect.", "series": "O K edges: oxygen vacancies in amorphous Ga–Zn oxide (Ga:Zn = 1:5)", "cell": {"name": "cell 7, site 131", "atoms_with_no_defect": "Ga12 Zn60 O78", "side_Å": 12.29, "film's_density_g/cm³": 5.27}, "charge": "0", "metals_about_the_vacant_site_in_the_perfect_film": "GaZn3", "atoms_within_4_Å_of_the_defect_or_described_below,_by_their_numbers_in_this_cell,_xyz_in_Å": "the vacant site: 0.00 0.00 0.00; Ga 6: 0.80 1.38 0.04; Zn 17: -1.57 0.77 -0.05; O 77: 0.98 1.35 1.95; Zn 51: -0.14 -2.41 -0.87; O 142: -0.73 -2.42 0.97; Zn 63: 0.21 -1.55 2.27; O 111: 2.61 1.00 -0.63; O 138: -0.39 -1.36 -2.51; O 102: -2.00 1.10 1.87; Ga 4: -0.56 1.05 2.96; O 126: -3.16 -0.37 -0.39; O 97: 2.09 -1.64 1.98; O 132: 1.36 3.24 -0.30; Zn 67: -2.79 -2.13 0.42; O 115: -2.50 2.24 -1.38; Ga 10: 0.03 0.01 -3.69; O 129: 1.39 1.09 -3.24; Ga 2: 2.72 -2.60 0.54; O 125: 1.60 -3.37 -0.74; O 148: -0.06 -0.59 3.83; O 82: -2.17 -3.07 -1.24", "O": "atom 132", "is": "the most changed O within 4 Å", "neighbours_(and_how_many_O_each_metal_has)": "Ga at 1.84 Å (4 O), Ga at 1.88 Å (4 O), Ga at 1.97 Å (3 O)", "from_the_defect_Å": 3.52, "in_the_perfect_film": "Ga at 1.87 Å (4 O), Ga at 1.90 Å (4 O), Ga at 1.92 Å (4 O)", "moved_from_there_Å": 0.16, "initial-state_shift_in_r²SCAN_eV": -0.05, "of_which_the_change_from_the_perfect_film_eV": -0.34, "absorption_in_the_perfect_film": {"cross-section_in_Mb_at_every_0.5_eV_from_528_eV": {"r²SCAN, whole hole": "0.00 0.00 0.00 0.00 0.00 0.00 0.01 0.03 0.09 0.21 0.40 0.71 1.06 1.15 1.05 0.95 0.95 0.97 0.94 0.81 0.65 0.62 0.65 0.63 0.65 0.64 0.57 0.50 0.43 0.39 0.39 0.41 0.43 0.41 0.36 0.31 0.28 0.31 0.37 0.43 0.43", "r²SCAN, half a hole": "0.00 0.00 0.00 0.00 0.00 0.00 0.02 0.05 0.11 0.19 0.30 0.51 0.77 0.99 1.07 1.07 1.11 1.16 1.15 0.91 0.74 0.81 0.86 0.87 0.87 0.81 0.75 0.67 0.57 0.51 0.51 0.54 0.54 0.49 0.41 0.34 0.34 0.40 0.47 0.50 0.47", "LAK, whole hole": "0.00 0.00 0.00 0.00 0.00 0.00 0.01 0.03 0.10 0.23 0.44 0.77 1.04 1.07 0.98 0.92 0.94 0.94 0.90 0.77 0.63 0.60 0.64 0.63 0.63 0.59 0.53 0.48 0.41 0.37 0.37 0.39 0.42 0.40 0.35 0.30 0.28 0.31 0.36 0.42 0.43"}, "peaks_in_eV_(and_Mb)": {"r²SCAN, whole hole": "534.4 (1.16), 540.1 (0.66), 544.0 (0.43)", "r²SCAN, half a hole": "536.7 (1.18), 539.8 (0.88), 543.8 (0.55)", "LAK, whole hole": "534.3 (1.09), 539.0 (0.64), 544.0 (0.42)"}, "edge_eV": {"r²SCAN, whole hole": 532.63, "r²SCAN, half a hole": 532.81, "LAK, whole hole": 532.56}, "mean_energy_eV": {"r²SCAN, whole hole": 538.8, "r²SCAN, half a hole": 539.23, "LAK, whole hole": 538.76}}, "absorption_with_the_defect": {"cross-section_in_Mb_at_every_0.5_eV_from_528_eV": {"r²SCAN, whole hole": "0.00 0.00 0.00 0.00 0.00 0.00 0.02 0.06 0.12 0.23 0.41 0.67 0.93 1.02 0.89 0.78 0.86 1.08 1.17 0.98 0.74 0.62 0.60 0.65 0.71 0.68 0.63 0.54 0.45 0.38 0.37 0.38 0.35 0.31 0.29 0.29 0.30 0.34 0.38 0.40 0.42", "r²SCAN, half a hole": "0.00 0.00 0.00 0.00 0.00 0.02 0.04 0.07 0.13 0.23 0.36 0.54 0.76 0.91 0.86 0.78 0.89 1.16 1.30 1.14 0.93 0.83 0.81 0.87 0.93 0.94 0.85 0.70 0.56 0.50 0.51 0.49 0.43 0.38 0.35 0.35 0.38 0.42 0.44 0.47 0.47", "LAK, whole hole": "0.00 0.00 0.00 0.00 0.00 0.01 0.03 0.07 0.13 0.25 0.44 0.68 0.91 0.95 0.84 0.76 0.85 1.06 1.11 0.93 0.72 0.61 0.61 0.66 0.68 0.63 0.59 0.52 0.43 0.37 0.36 0.36 0.34 0.30 0.28 0.28 0.30 0.33 0.37 0.40 0.42"}, "peaks_in_eV_(and_Mb)": {"r²SCAN, whole hole": "534.4 (1.02), 536.9 (1.17), 540.0 (0.71)", "r²SCAN, half a hole": "534.6 (0.91), 536.9 (1.30), 540.3 (0.95)", "LAK, whole hole": "534.3 (0.97), 536.8 (1.12), 539.8 (0.68)"}, "edge_eV": {"r²SCAN, whole hole": 532.58, "r²SCAN, half a hole": 532.6, "LAK, whole hole": 532.51}, "mean_energy_eV": {"r²SCAN, whole hole": 538.78, "r²SCAN, half a hole": 539.2, "LAK, whole hole": 538.76}}, "change_from_the_perfect_film_eV": {"edge": {"r²SCAN, whole hole": -0.05, "r²SCAN, half a hole": -0.21, "LAK, whole hole": -0.06}, "mean energy": {"r²SCAN, whole hole": -0.01, "r²SCAN, half a hole": -0.04, "LAK, whole hole": 0.0}}, "run_times": ["r²SCAN ground state, with core levels and field gradients, in VASP, 2 runs (149 to 150 atoms): 495 to 501 s each on 16 vCPUs (AMD EPYC, Intel Xeon).", "r²SCAN single point with a core hole, and its absorption at that density, in VASP, 2 runs (149 to 150 atoms): 1,080 to 1,342 s each on 16 vCPUs (AMD EPYC).", "r²SCAN single point with half a core hole, and its absorption at that density, in VASP, 2 runs (149 to 150 atoms): 1,374 to 1,759 s each on 16 vCPUs (AMD EPYC).", "LAK single point with a core hole, and its absorption at that density, in VASP, 2 runs (149 to 150 atoms): 1,045 to 1,440 s each on 16 vCPUs (AMD EPYC).", "LAK ground state, with core levels and field gradients, in VASP, 2 runs (149 to 150 atoms): 318 to 666 s each on 16 vCPUs (AMD EPYC)."]}